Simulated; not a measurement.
{"formula": "Ti7TaN8", "space_group": "Fm-3m", "property": "surface energy and work function", "of": {"face": "(1 1 1)", "terminations": ["half a plane of Ti, with 4 N at 1.22 Å beneath it as cut", "half a plane of Ti, with 4 N at 1.22 Å beneath it as cut"]}, "method": {"name": "r²SCAN on a slab", "program": "dft", "known_error": "In our r²SCAN tests, work functions were 0.2 eV too low on average and up to 0.7 (37 faces of 16 crystals), and five elements' mean surface energies within 21% of measurement; compounds' are untested."}, "notes": ["The surface stress is rough: in our test on one face of a metal, it went from 0.8 to 1.9 N/m with the mesh and the thickness.", "The cut leaves half of one plane on each side, and a face that ends in a whole plane can have very different values.", "The slab's two sides end in the same planes, but their atoms may lie differently, so its energy and stress are their means, and any pair of numbers has one for each.", "The slab is bare and stoichiometric. A learned potential (PET-OMat) chose its cut and starting positions, from which r²SCAN relaxed it, with its middle held. A reconstruction may have been missed, and no other thickness was tried.", "The values leave out spin–orbit coupling."], "structure": {"cell": {"a": 8.513}, "sites": [["Ti", "4a", 0, 0, 0], ["Ti", "24d", 0, 0.25, 0.25], ["Ta", "4b", 0.5, 0.5, 0.5], ["N", "8c", 0.25, 0.25, 0.25], ["N", "24e", 0.2483, 0, 0]], "relaxed_in": "r²SCAN", "starting_structure": "an ordered model of a disordered alloy, made by putting other elements into a structure from the Materials Project or the Crystallography Open Database and relaxing it with the learned potential PET-OMat", "slab": {"atoms": 48, "thickness_A": 14.7, "surface_cell": {"a": 6.02, "b": 6.02, "gamma": 120.0}}}, "values": {"mean_surface_energy_J_per_m2": 3.09, "work_function_eV": [3.76, 3.77], "mean_tensile_surface_stress_averaged_over_directions_N_per_m": -0.4, "outer_atoms_move_out_from_slab_middle_A": [{"Ti": -0.3}, {"Ti": -0.31}]}, "ground_state": {"method": "r²SCAN", "program": "dft", "energy_above_hull_meV_per_atom": 30, "magnetic_order": "none"}, "notes_on_the_results": {"notes": ["The cut breaks 54.2 Ti–Ti (3.01 Å), 38.2 Ti–N (2.11 to 2.13 Å) and 9.6 Ti–Ta (3.01 Å) bonds per nm², for the two new faces together."]}, "run_times": {"this_property": ["The learned potential PET-OMat, first guess at the structure, which DFT may not use (16 atoms): 14 s on 4 vCPUs (AMD EPYC).", "The learned potential PET-OMat, screening and relaxations of candidate slabs, 4 runs: from 28 s (at most 112 atoms, 1 face) to 66 s (at most 112 atoms, 7 faces) on 16 vCPUs (AMD EPYC), summing to 3.3 min.", "r²SCAN relaxation in a fixed cell, 3 runs (cell with vacuum): from 28 s (48 atoms, 36 k-points, 6 steps) to 86 s (48 atoms, 36 k-points, 5 steps) on 16 vCPUs (AMD EPYC), summing to 2.7 min.", "r²SCAN single point, 3 runs (cell with vacuum): from 23 s to 73 s (both of those: 48 atoms, 81 k-points) on 16 vCPUs, summing to 2.5 min.", "r²SCAN single point, 3 runs (16 atoms): from 64 s (1,134 k-points) to 3.6 min (1,386 k-points) on 4 vCPUs, summing to 5.8 min.", "Together these used 2.7 vCPU-hours.", "These runs were for 3 cuts of its faces together."]}}